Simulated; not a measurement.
{"formula": "Au2AgSn", "space_group": "Pmmn", "property": "optical response and colour of a metal", "method": {"name": "r²SCAN", "program": "dft", "known_error": "In our tests on 21 metals, its reflectance near 633 nm missed the measured one by 4 percentage points in the median, but by 19 to 28 in copper, TiN and AuAl₂, and in an earlier test by 38 in VN."}, "notes": ["The spectrum is that of independent particles, without local fields or spin–orbit coupling. The free electrons' damping isn't calculated, but taken as 0.1 eV. The transitions between bands are smeared by 0.1 eV, and their lifetimes, which would smooth peaks and dips, are left out.", "A reflectance is a flat surface's at normal incidence, and the colour is that of its mirror reflection in daylight. They and ε are means over polarisations. The film is free-standing and has that mean ε, and the sunlight is AM1.5G. The sphere is far smaller than the wavelength, and a value for a range is a mean over photon energy.", "r²SCAN puts the filled d bands of Au and Ag too high, so any transitions from them begin too low, in a true metal by some tenths of an eV.", "The lowest plasmon is taken as the first energy at which ε₁ rises through zero with an ε₂ under 2, or under 5 if that zero is sharp. The strongest peak of energy loss can lie far higher. Over 8 eV ε₁ often grazes zero, so the plasmon can be many eV wide, and another zero could have counted. Its energy hasn't been tested against measurement."], "structure": {"origin_choice": 2, "cell": {"a": 4.912, "b": 6.004, "c": 5.164}, "sites": [["Au", "4e", 0.25, 0.0006, 0.1892], ["Ag", "2a", 0.25, 0.25, 0.6993], ["Sn", "2b", 0.25, 0.75, 0.6871]], "relaxed_in": "r²SCAN", "starting_structure": "a calculated one from the Alexandria database"}, "values": {"unscreened_plasma_energy_of_free_electrons_eV": 6.07, "least_unscreened_plasma_energy_over_polarisations_eV": 5.68, "polarisation_of_plasmon_and_onset": "along a", "lowest_plasmon_eV": 10.74, "interband_onset_eV": null, "reflectance_percent": {"450 nm": 70, "550 nm": 70, "633 nm": 70, "650 nm": 70}, "permittivity_at_633_nm": {"ε1": -15, "ε2": 27}, "interband_ε2": {"0.5 eV": 54, "0.75 eV": 40, "1 eV": 43, "1.25 eV": 44, "1.5 eV": 39, "2 eV": 26, "3 eV": 10, "5 eV": 4.5}, "plasmonic_quality_−ε1/ε2_at_633_nm": 0.57, "colour_CIELAB": {"L*": 87, "a*": -1, "b*": 0, "C*": 1}, "sunlight_absorbed_by_an_opaque_piece_percent": 29, "daylight_through_a_10_nm_film_percent": 16, "width_of_hyperbolic_range_eV": 0.0, "absorption_of_a_small_sphere_in_water_um2_per_um3": {"400 to 700 nm": 12, "700 to 1350 nm": 3.3}, "mean_interband_ε2_from_800_to_2500_nm": 43}, "ground_state": {"method": "r²SCAN", "program": "dft", "energy_above_hull_meV_per_atom": 62, "magnetic_order": "none"}, "notes_on_the_results": {"notes": ["The free electrons' plasma energy is 6.07 eV (6.4 along a, 5.7 along b and 6.1 along c). The plasmon is given for light polarised along a, where the crystal conducts best. With the transitions between bands, the lowest plasmon lies at 10.74 eV, where that polarisation's ε₁ rises through zero and ε₂, with the free electrons' part, is 1.9.", "For light polarised along a, the ε₂ of the transitions between bands is already over 1 at 0.3 eV, the lowest energy that is looked at, so no onset is given. A clear window, in which it stays under 1 just above the plasmon, is looked for only where the plasmon lies under 5 eV.", "At 633 nm, depending on the polarisation, it reflects 74% along a, 65% along b and 71% along c, a contrast of 9 points.", "The absorption of a small sphere of it in water has no strong, clear peak between 0.5 and 5 eV, but rises to 103 μm² per μm³ by 5 eV. The sphere's plasmon needs ε₁ near −3.5 and a small ε₂."]}, "run_times": {"this_property": ["r²SCAN single point with independent-particle optics (8 atoms, 360 k-points, 180-point k-mesh for the optics, 117 bands, k·p interpolation between the k-points): 87 s on 4 vCPUs (AMD EPYC)."]}}